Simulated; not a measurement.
{"film": "amorphous In–Ga oxide (In:Ga = 2:1)", "defect": "one added O", "series": "Added O atoms in amorphous In–Ga oxide (In:Ga = 2:1), from site to site", "method": "Plane-wave PAW DFT in our DFT code, at the one k-point (¼, ¼, ¼) and at the film's own fixed lattice. r²SCAN found the structures, with the middle of a smooth cutoff at 330 eV in the searches and then at 540 eV. HSE06, DD-PBE0 and HISS are single points at those structures, at 510 eV. DD-PBE0 has 1/ε∞ = 0.259 of exact exchange, by the film's calculated ε∞, and HISS is a double range-separated hybrid. An even number of electrons was relaxed without spin, and then tested for a lower magnetic state in r²SCAN, but in the hybrids only at a peroxide's saddles with a narrow gap. \"HSE06, relaxed\" is no single point, but has each structure converged again in HSE06. At each charge DFT relaxed starting structures about the site. Where a first round of those gave a form of the wanted sort, with an even number of electrons, a learned potential proposed more. The lowest form of that sort was taken, which needn't be the lowest in the cell. Where hops were searched, it then settled, step by step, into any lower minimum that it reaches with its charge kept, either over less than 0.2 eV or, if that minimum is no hop away, by a way no higher than its lowest hop. The film wasn't annealed about it. At −2 the added O is an oxide ion like the rest, and is taken to be the one that is left over when all O are matched to the perfect film's sites by the least movement. At 0 two O are bonded, as a peroxide. The first starts lay within about 3.5 Å of the chosen O, and were followed wherever they relaxed to. The charge −1, which has one hole within 4.2 Å of the added O, was searched from their forms. A single hole counts as trapped if two atoms have at least 0.45 of its spin in r²SCAN, by Hirshfeld's moments. r²SCAN tends to spread a hole, and to distort the film too little about it. It may find none where a hybrid would, and the hybrids' single points may bind one too weakly. That, or a missed form, would make the correlation energy U too low. So a hole was also relaxed in HSE06 directly, with the metals pushed back from one O near the defect, and the spin set there. It began from r²SCAN's lowest minimum, or from the form with no hole, and r²SCAN's starts may include its result. In \"HSE06, relaxed\", levels and comparisons between sites take the lower of the two forms, unless that hole went over 4.2 Å away. Where it's over 0.1 eV the lower, those comparisons leave out the other methods' values that involve this charge, as a film's means always do. They leave out those values in every method where HSE06's hole didn't stay at the defect, and r²SCAN's lies over 0.2 eV above one that spread or went elsewhere. A formation energy has the Fermi level at the same method's conduction edge, counts O from ½O₂ at rest, and has Kumagai and Oba's correction for a charge's images. A level (q/q′) is the Fermi level at which those charges' lowest forms tie. Unless they say otherwise, levels are counted from the same method's conduction edge in the perfect cell, with its atoms at rest, so a positive one is in the band. The valence edge is that cell's highest filled level, and a level under it means that the holes would rather be in the band. Two charges' forms may lie at different places, and what is calculated from both then includes the energy of that move. The edges are from a 2×2×2 mesh through Γ. Electrons that spread over more than a quarter of the atoms are the band's, and give no value. Atoms' charges and spins, lengths and harmonic wavenumbers are r²SCAN's, the last with all but the defect's own atoms held. A free energy adds the ideal gases, those atoms' modes and an O₂'s spin states, less the chosen O's three modes for each O of the film that those atoms include or replace, and no other change in the film's vibrations or edges. To see whether the glass itself had relaxed, each of r²SCAN's forms was undone and relaxed, which can miss a gain. A form one hop away wasn't, and may include one. It's the end of a hop that was recorded, and others may end lower. In, Ga and Zn count as bonded to O, F or N within 2.65, 2.35 and 2.5 Å, and to Cl within 0.35 more. Two anions are bonded within 2.1 Å, or 2.3 with Cl. A metal's count of O leaves out an added O₂. Its bond to O is broken or made if it passes that length by 0.15 Å on both sides. Coordinates are in Å from the middle of the defect's anions, or from the O that has most of a lone hole, as are a form's distances to the chosen site and to other forms. The film's change leaves out any atom that is added or taken out, with its bonds.", "film's_making": "The film is modelled by 8 cubic, periodic and stoichiometric cells of 180 atoms, with no surface and no hydrogen of their own. A learned potential cooled each from a melt, at 10 K/ps from 1,900 to 700 K, at no pressure. r²SCAN relaxed the cells to zero pressure, though a cube keeps a shear stress of about 1 GPa, and aged them: it put a vacancy (neutral, and +2) or a proton at each O, or a hydride beside each metal atom, relaxed, undid that and relaxed again, and kept any form that was over 0.04 eV lower with no O–O or metal–metal bond. A wider search can still find lower ones. A sputtered or ALD film isn't made so, and its structure may differ.", "known_errors": "At 30 sites of ten such defects in three compositions, r²SCAN's search was repeated with up to twice the starts and other random shakes. Of their 55 forms, 51 kept their energy within 0.05 eV. The other four differed by 0.3 to 0.5 eV (20 to 35% of r²SCAN's mean gap), two each way, so a search can miss a lower form. In cells four times as large, relaxed again in r²SCAN at the lower cutoff and with no new search, 55 formation energies moved by 0.13 eV, and 39 levels by 0.12 (root mean squares; both about 9% of that gap). Those of charged added O, of two holes and of two trapped electrons moved by up to 0.5. At the same structures, 16 r²SCAN levels differed in VASP by 0.04 eV, and 47 formation energies by 0.08 (root mean squares; 3 and 6% of that gap). From each method's conduction edge, 27 two-electron levels of added O, and of N, F or Cl in an O's place, lay on average 0.60 eV higher in r²SCAN than in the RPA with G₀W₀'s edge, and 0.42 higher in HSE06 (20 and 14% of G₀W₀'s gap). DD-PBE0's and HISS's differed from the RPA's by 2 and 4% of it (root mean squares).", "lab_check": "No energy or level of this defect in an amorphous film was compared with a measurement, so those and their trends with composition are unchecked. We found no sound measured energy of a peroxide of In, Ga or Zn. In crystals, the enthalpies of making Li₂O₂, SrO₂ and BaO₂ from their metals' oxides and O₂ were compared with measured ones, at 298 K and with r²SCAN's harmonic modes. HSE06's were too high by 0.29 eV for each added O (a root mean square; 49% of their size), which misses our bar of 0.2 eV, DD-PBE0's by 49%, HISS's by 41% and r²SCAN's by 27%. HSE06's changes between metals were off by 17% of the measured changes, within our bar of 50%. HSE06's gap of amorphous InGaZnO₄ is 21% under measured ones, and DD-PBE0's and HISS's are 8 to 9% over.", "cell": {"atoms": "In48 Ga24 O108", "side_Å": 13.2, "film's_density_g/cm³": 6.44}, "site": "cell 5, site 160, an O that was chosen at random, apart from its cell's others", "cell's_gap_eV": {"r²SCAN": 1.41, "HSE06": 2.38, "DD-PBE0": 3.16, "HISS": 3.32, "HSE06, relaxed": 2.33}, "calculated_static_permittivity_in_the_correction": 14.8, "charges": [{"charge": "0", "starting_structures": "45", "it_is": "a peroxide ion", "bonds": ["O–O at 1.494 Å"], "its_anions": [{"atom": "O", "its_metals_(and_how_many_O_each_has)": "Ga at 1.90 Å (5 O), In at 2.28 Å (6 O)", "Bader_charge_e": -0.75}, {"atom": "O", "its_metals_(and_how_many_O_each_has)": "Ga at 1.89 Å (5 O), In at 2.48 Å (7 O)", "Bader_charge_e": -0.67}], "from_the_chosen_site_Å": 0.48, "film's_change": {"furthest_move": "O by 0.59 Å", "move_over_0.5_Å": "1 O", "bonds_broken": "2 In–O", "bonds_made": "2 In–O"}, "atoms_within_3.5_Å_xyz": "O -0.48 0.19 -0.54; O 0.48 -0.19 0.54; Ga 0.79 -1.86 -0.29; Ga -2.10 0.44 0.41; O 1.98 -0.66 -1.45; In 0.57 0.88 -2.45; In 2.70 0.77 0.01; O 1.60 2.27 -1.05; O -1.78 1.98 1.47; O -0.15 -2.58 -1.67; O -2.42 -0.72 1.85; O -0.38 -2.97 0.98; O -3.08 -1.03 -0.74; O 2.77 -0.27 1.88; O -2.82 1.64 -0.87", "its_own_atoms'_wavenumbers_cm⁻¹": [867, 557, 513, 313, 240, 227], "formation_energy_eV": {"r²SCAN": 0.76, "DD-PBE0": 0.8, "HSE06, relaxed": 0.92}, "to_add_for_a_free_energy_eV": {"against": "0.2 bar of O₂"}}, {"charge": "−1", "starting_structures": "9, of which 6 trapped their charge on other atoms", "its_anions": [{"atom": "O", "its_metals_(and_how_many_O_each_has)": "In at 2.11 Å (6 O), In at 2.13 Å (5 O), In at 2.26 Å (7 O)", "Bader_charge_e": -0.99, "spin": 0.51}], "atoms_with_at_least_0.1_of_the_hole's_spin": [{"atom": "O", "its_metals_(and_how_many_O_each_has)": "In at 2.11 Å (6 O), In at 2.13 Å (5 O), In at 2.26 Å (7 O)", "Bader_charge_e": -0.99, "spin": 0.51, "is_the_defect's_own_atom": true}, {"atom": "O", "its_metals_(and_how_many_O_each_has)": "Ga at 1.91 Å (4 O), In at 2.11 Å (6 O), In at 2.22 Å (6 O)", "Bader_charge_e": -1.1, "spin": 0.38, "from_the_first_Å": 2.34, "is_the_defect's_own_atom": false}], "from_the_chosen_site_Å": 3.89, "film's_change": {"furthest_move": "O by 0.96 Å", "move_over_0.5_Å": "3 O and 2 In", "bonds_broken": "4 In–O and 1 Ga–O", "bonds_made": "4 In–O"}, "atoms_within_3.5_Å_xyz": "O 0.00 0.00 0.00; In 1.35 -1.53 0.53; In -1.80 1.05 0.43; In 0.82 0.98 -1.86; O -0.63 -2.24 0.30; O -0.21 2.41 -0.40; O -0.65 -0.54 -2.63; O 2.65 0.01 1.32; O -3.01 -0.48 -0.40; In -1.90 -1.90 -1.50; O 2.76 0.35 -1.36; O 0.55 2.15 2.24; O 0.58 -1.54 2.77; Ga -1.07 -2.15 2.15; O 1.81 -2.33 -1.38", "formation_energy_eV": {"r²SCAN": 0.29, "HSE06": 0.58, "DD-PBE0": 0.23, "HSE06, relaxed": 0.6}, "of_which_the_images'_correction_in_r²SCAN_eV": 0.08, "the_hole_as_it_relaxed_in_HSE06_directly,_with_that_method's_lengths_and_spins": {"its_anions": [{"atom": "O", "its_metals_(and_how_many_O_each_has)": "In at 2.11 Å (6 O), In at 2.13 Å (5 O), In at 2.28 Å (7 O)", "spin": 0.55}], "atoms_with_at_least_0.1_of_the_hole's_spin": [{"atom": "O", "its_metals_(and_how_many_O_each_has)": "In at 2.11 Å (6 O), In at 2.13 Å (5 O), In at 2.28 Å (7 O)", "spin": 0.55, "is_the_defect's_own_atom": true}, {"atom": "O", "its_metals_(and_how_many_O_each_has)": "Ga at 1.90 Å (4 O), In at 2.10 Å (6 O), In at 2.22 Å (6 O)", "spin": 0.38, "from_the_first_Å": 2.28, "is_the_defect's_own_atom": false}], "from_the_chosen_site_Å": 3.91, "from_the_other_charges'_forms_Å": {"0": 4.2, "−2": 0.4}, "film's_change": {"furthest_move": "O by 0.91 Å", "move_over_0.5_Å": "3 O and 2 In", "bonds_broken": "5 In–O and 1 Ga–O", "bonds_made": "5 In–O"}, "formation_energy_eV": {"HSE06, relaxed": 0.6}}}, {"charge": "−2", "starting_structures": "39", "it_is": "an oxide ion", "its_anions": [{"atom": "O", "its_metals_(and_how_many_O_each_has)": "In at 2.06 Å (6 O), In at 2.10 Å (6 O), In at 2.11 Å (5 O)", "Bader_charge_e": -1.27}], "from_the_chosen_site_Å": 3.57, "film's_change": {"furthest_move": "O by 1.15 Å", "move_over_0.5_Å": "3 O and 2 In", "bonds_broken": "5 In–O and 2 Ga–O", "bonds_made": "4 In–O"}, "atoms_within_3.5_Å_xyz": "O 0.00 0.00 0.00; In 0.78 0.67 -1.79; In 1.06 -1.71 0.59; In -1.86 0.84 0.51; O -0.62 2.55 0.05; O -0.81 -0.88 -2.53; O -0.77 -2.70 0.48; O 2.49 -0.29 1.46; O 2.73 0.04 -1.27; O 0.46 1.84 2.52; O -3.11 -0.76 -0.19; Ga 0.83 2.90 1.09; In -2.00 -2.21 -1.26; O 1.62 -2.54 -1.29; O 0.38 -1.82 2.95; O 2.44 2.49 0.30", "its_own_atoms'_wavenumbers_cm⁻¹": [574, 518, 260], "formation_energy_eV": {"r²SCAN": -0.41, "HSE06": -0.49, "DD-PBE0": -1.19, "HSE06, relaxed": -0.53}, "of_which_the_images'_correction_in_r²SCAN_eV": 0.37, "to_add_for_a_free_energy_eV": {"against": "0.2 bar of O₂", "100 °C": 0.39}}], "between_the_charges'_forms_in_r²SCAN_Å": {"0 and −1": 4.2, "0 and −2": 3.9, "−1 and −2": 0.4}, "levels_from_the_conduction_edge_eV": {"(0/−2)": {"r²SCAN": -0.59, "HSE06": -0.66, "DD-PBE0": -1.0, "HISS": -1.03, "HSE06, relaxed": -0.73}, "(0/−1)": {"r²SCAN": -0.47, "HSE06": -0.24, "HISS": -0.4, "HSE06, relaxed": -0.32}, "(−1/−2)": {"r²SCAN": -0.71, "HSE06": -1.07, "DD-PBE0": -1.42, "HISS": -1.67, "HSE06, relaxed": -1.14}}, "those_levels_over_the_valence_edge_eV": {"(0/−2)": {"HSE06": 1.73, "DD-PBE0": 2.17, "HISS": 2.28, "HSE06, relaxed": 1.6}, "(0/−1)": {"r²SCAN": 0.94, "HSE06": 2.14, "DD-PBE0": 2.59, "HISS": 2.92, "HSE06, relaxed": 2.01}, "(−1/−2)": {"r²SCAN": 0.7, "HSE06": 1.32, "DD-PBE0": 1.74, "HISS": 1.65, "HSE06, relaxed": 1.2}}, "correlation_energy_U,_the_second_electron's_level_less_the_first's_eV": {"r²SCAN": -0.24, "DD-PBE0": -0.85, "HISS": -1.27}, "stablest_of_these_charges_at_the_conduction_edge,_before_any_hop": {"r²SCAN": "−2", "HSE06": "−2", "DD-PBE0": "−2", "HISS": "−2", "HSE06, relaxed": "−2"}, "those_methods_agree_on_it": true, "notes": ["At charge −1, r²SCAN's search also reached a form that is 0.17 eV lower, but isn't counted, as it traps its charge on other atoms.", "HSE06's relaxation of the perfect film moved an atom by 0.6 Å, so its formation energies may include a change of the film's own."], "note_on_the_runs": "A run of rough relaxations has up to four, with the time of all and the steps of the longest.", "run_times": ["rough r²SCAN relaxations of a search, in our DFT code, 35 runs (180 to 181 atoms): 232 to 2,480 s each on 4 vCPUs (AMD EPYC, Intel Xeon).", "relaxations with a learned potential, and not DFT, 2 runs (181 atoms): 6 to 8 s each on one shared H100.", "r²SCAN relaxation and single point, in our DFT code, 7 runs (180 to 181 atoms): 193 to 695 s each on 8 vCPUs (AMD EPYC, Intel Xeon).", "single points in HSE06, DD-PBE0, HISS, with the search for lower states, in our DFT code, 2 runs (181 atoms): 1,018 to 1,241 s each on 16 vCPUs (AMD EPYC, Intel Xeon).", "HSE06 relaxation and single point, in our DFT code, 4 runs (181 atoms): 636 to 2,642 s each on 16 vCPUs (AMD EPYC, Intel Xeon).", "r²SCAN force constants by finite differences, in our DFT code, 3 runs (180 to 181 atoms): 171 to 462 s each on 8 vCPUs (AMD EPYC, Intel Xeon).", "single points in HSE06, DD-PBE0, HISS, with the search for lower states, in our DFT code (181 atoms): 119 s on one H100.", "the molecule O₂ in each method, in our DFT code (2 atoms): 82 s on one H200.", "rough r²SCAN relaxations of a search, in our DFT code (180 atoms): 73 s on 8 vCPUs (AMD EPYC).", "single points in HSE06, DD-PBE0, HISS, with the search for lower states, in our DFT code (180 atoms): 40 s on one H200.", "HSE06 relaxation and single point, in our DFT code (180 atoms): 22 s on one H200.", "single points in r²SCAN, HSE06, DD-PBE0, HISS, with the search for lower states, in our DFT code (180 atoms): 133 s on one H200.", "single points in HSE06, with the search for lower states, in our DFT code (180 atoms): 39 s on one H200."]}